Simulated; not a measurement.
{"series": "Guests put into the same voids of amorphous Ti₄₂Si₈N₅₀, in which only the guest changes", "guest": "Ge", "host": "amorphous Ti₄₂Si₈N₅₀", "what": "One extra Ge atom, put in turn into each cell's roomiest void and the roomiest that lies 4.5 Å or more from that, and the lowest way that was found out of the place in which it comes to rest. That can be the site of a host atom, which it has pushed away. These are single hops, often uphill or with neighbours moving too, and not a path across the film.", "method": "Plane-wave PAW DFT in our DFT code, in neutral cells at the host's own lattice, with a Gaussian smearing of 0.1 eV and no vibrational terms. r²SCAN relaxed the atoms to about 0.025 eV/Å, and ran climbing-image elastic bands to 0.06, at the one k-point (¼, ¼, ¼) and without the program's default test that a top has only one unstable direction. Its energies are single points with a search for lower electronic states, on a shifted 2×2×2 mesh, with a smooth cutoff centred on 510 eV, and are extrapolated to no smearing. PBEsol and RPBE have the same structures, scaled to the host's volume in that functional, with no relaxation or search of their own, so a very low barrier can come out negative. They start from r²SCAN's state, or for a foreign guest from V to Ni afresh, with a moment on it.", "search": "The learned potential PET-MAD-S 1.6 let the guest fall, up to six times, to any lower state that it found within 2 Å or behind a barrier under 0.3 eV. It then pulled it in up to 16 directions until it rested in a well 2 Å or more away, and relaxed up to six of those paths. r²SCAN ran up to four of the lowest. From r²SCAN's start, another learned potential then made bands to up to 32 points around the guest, and r²SCAN ran up to three of the lowest. Where r²SCAN met a lower start, both searches proposed again from there, for up to six rounds in all. r²SCAN's lowest band from the last start that moves the guest 1.8 Å or more is given, with any that ends in a well preferred. In 1 of the voids a like guest's result pointed to a much lower path or site, so its path, or its whole structure with this guest in its place, was tried too, with more rounds from any lower start. ", "definitions": "The solution energy is the cell's with the guest, less the host's and that of an atom of the guest's element. Where the host relaxed to a lower state once the guest was taken out, that state is the reference (host_settled_by_eV). The barrier is the path's top over its start, and the top over the element is the sum of those two. Any settling of the glass along the path counts in its top and end. Where the guest's resting place includes the chief moves of a still lower state, which the same cell reached once a guest was taken out in another run, that one is the reference (host_settled_in_another_run_by_eV). An element's reference is its crystal, relaxed in each functional: diamond-type Ge. A rate is (kT/h) exp(−barrier/kT), with that prefactor assumed, for a guest that is already at the start. It ignores the hop back, and so is no rate of diffusion. Neighbours lie within 0.45 Å of the sum of the two covalent radii. Charges and volumes are Bader's, and are null where the program warned of unstable basins at or beside the guest, and for Be, whose charges proved erratic. Moments are Hirshfeld's, and in a host that is otherwise no magnet a small one on the cell alone may be an artefact. atoms_near lists those within 3.6 Å of the guest, by their x, y and z from it in Å. band is at the one k-point, and gives each image's distance of the guest from its start in Å, and its energy in eV. Of the other bands, an unfinished one was usually stopped as too high, so its top is no saddle, and one to no well ends under 0.05 eV below its top. band's_warnings are the program's own codes. estimated_change_at_a_relaxed_volume_eV comes from the pressures and the bulk modulus, and isn't included in any value.", "lab_check": "This missed its check. It rests on three loose measurements of Cu's activation energy, with a mark of 25% on average. The last probably includes the energy of solution, and our mean top over the element is 58% under it. We found no value that we could use for amorphous Ta–N, Ta–Si–N, Ti–Si–N, W–N or a carbide. In 32 scored cases in metallic glasses the same barrier was on average 53% off, and too low in all. So these single hops' barriers and rates shouldn't be taken for those of long-range diffusion. No solution energy was checked.", "known_errors": "Sites differ, so in nitrides and carbides a case's mean solution energy has a standard error of about 0.24 eV (34% of its typical size), and its mean barrier one of 0.23 eV (18%). In other hosts those are 0.16 eV (26%) and 0.18 eV (16%). A missed path leaves a barrier too high, and a missed site leaves a solution energy too high and usually its barrier too low. A settling of the glass that no run exposed counts as binding, and leaves a solution energy too low. The later rounds of the search lowered the first round's top by over 0.1 eV in 161 of 791 voids. In 5% of hops the motion across the top is chiefly the host's, so the barrier of the guest's own step may differ. In 15 cases, a search twice as hard from another seed moved 90 solution energies by a mean of 0.24 eV (31% of their mean size): 22 down and 14 up by over 0.1 eV, and at worst by 2.0. It moved 88 barriers by a mean of 0.29 eV (22% of their mean size): 22 down and 24 up by over 0.1 eV, and at worst by 2.5. It moved those 15 cases' mean barriers by a mean of 0.16 eV (12% of their mean size). Going from the one k-point to the mesh moved 1309 barriers of voids and vacancies by a mean of 0.05 eV (5% of their mean size), and a 3×3×3 mesh then moved 16 voids' barriers by a mean of 0.02 eV (1% of their mean size). VASP's r²SCAN, on the same structures, differed from 23 barriers by a mean of 0.005 eV (0.5% of their mean size). The test of a top's order left 13 voids' barriers unchanged, 12 of them in metallic glasses. Three more, in trial cells of nitrides, gave no comparison, as the repeat found a lower start. No larger cell was tried.", "the_host": {"cells": "3 periodic cells with no surface, chosen from four or five for a low energy and no strong Bragg peak, though so small a cell can be partly ordered or demixed. Learned potentials quenched them from the melt (NEP89, under 1 GPa, at about 100 and 400 K/ps; PET-MAD-S 1.6 at about 200 K/ps), with springs to keep hot anions from pairing. The learned PET-MAD-S 1.6 annealed each briefly and kept whichever of 560 or more local disturbances, swaps of unlike atoms among them, lowered it, and r²SCAN relaxed it to about zero stress. Such a glass can still settle further, and a deposited film can be more porous, less pure or crystalline.", "atoms_in_a_cell": {"N": 60, "Si": 10, "Ti": 50}, "in_r²SCAN_without_spin": {"density_g_cm3": 4.37, "one_cell's_rough_bulk_modulus_GPa": 180, "states_at_the_Fermi_level_per_eV_and_atom": 0.34, "mean_Bader_charges_e": {"N": -1.82, "Si": 1.97, "Ti": 1.79}}}, "over_the_voids": {"solution_energy_eV": {"count": 6, "mean": {"r²SCAN": 0.8, "PBEsol": 0.52, "RPBE": 0.95}, "r²SCAN's_range": [-0.21, 1.5], "r²SCAN's_standard_error": 0.31, "methods'_agreement_beyond_0.05_eV": {"on_each_member's_sign": {"agree": 5, "disagree": 1}, "on_each_pair's_order": {"agree": 13, "disagree": 0, "too_close_to_tell": 2}}}, "barrier_eV": {"count": 6, "mean": {"PBEsol": 1.48, "RPBE": 1.53}, "r²SCAN's_range": [0.53, 3.48], "r²SCAN's_standard_error": 0.42, "methods'_agreement_beyond_0.05_eV": {"on_each_member's_sign": {"agree": 6, "disagree": 0}, "on_each_pair's_order": {"agree": 15, "disagree": 0}}}, "top_over_the_element_eV": {"count": 6, "mean": {"r²SCAN": 2.57, "PBEsol": 2.0, "RPBE": 2.48}, "r²SCAN's_range": [1.18, 4.95], "r²SCAN's_standard_error": 0.59, "methods'_agreement_beyond_0.05_eV": {"on_each_member's_sign": {"agree": 6, "disagree": 0}, "on_each_pair's_order": {"agree": 14, "disagree": 0, "too_close_to_tell": 1}}}}, "voids": [{"cell": 1, "took_the_site_of_a_host_atom": "N", "solution_energy_eV": {"r²SCAN": 1.5, "PBEsol": 1.37, "RPBE": 1.64}, "barrier_eV": {"r²SCAN": 2.21, "PBEsol": 1.74, "RPBE": 1.88}, "top_over_the_element_eV": {"r²SCAN": 3.71, "PBEsol": 3.1, "RPBE": 3.52}, "end_over_start_eV": {"r²SCAN": 0.87, "PBEsol": 0.43, "RPBE": 0.66}, "log10_of_the_hop's_rate_per_s": {"100 °C": {"r²SCAN": -17.0, "PBEsol": -10.5, "RPBE": -12.6, "spread": 6.5}, "400 °C": {"r²SCAN": -3.4, "PBEsol": 0.2, "RPBE": -1.0, "spread": 3.6}}, "in_r²SCAN": {"start's_distance_from_the_void_Å": 1.8, "at_the_start": {"neighbours": {"Ti": {"count": 5, "shortest_Å": 2.36, "mean_Å": 2.58}}, "charge_e": -0.84, "volume_Å³": 23.3, "moment_μB": 0.0, "atoms_near": "Ti -1.02 1.87 1.01; Ti 0.15 -2.05 -1.23; N -0.92 -2.31 0.74; Ti 0.82 -1.87 1.63; Ti -2.37 -0.30 -1.20; Ti -1.80 -0.89 2.05; N -0.02 2.79 -1.05; N 1.54 -1.00 -2.42; N 0.70 2.32 2.03; N 2.02 -0.44 2.47; N -2.77 1.60 -0.55; N -1.22 0.37 -3.04; Ti -1.56 2.20 -2.01; Si 2.02 1.29 2.41; N 1.51 -3.05 -0.09; N -1.81 -2.31 -1.87; N -0.34 -1.41 3.23; N -2.40 1.01 2.40"}, "host_atoms_displaced_over_1_Å_at_the_start": {"N": 1}, "rise_in_the_cell's_pressure_on_insertion_GPa": 1.7, "estimated_change_at_a_relaxed_volume_eV": {"solution_energy": -0.07, "barrier": -0.01}, "at_the_top": {"neighbours": {"N": {"count": 2, "shortest_Å": 1.86, "mean_Å": 1.95}, "Si": {"count": 1, "shortest_Å": 2.61, "mean_Å": 2.61}, "Ti": {"count": 4, "shortest_Å": 2.58, "mean_Å": 2.71}}, "charge_e": 0.42, "volume_Å³": 17.8, "moment_μB": 0.0, "cell's_moment_μB": 0.2, "atoms_near": "N -0.82 1.05 1.29; N 2.03 0.07 0.26; Ti 0.96 2.20 0.95; N -1.98 -1.53 -0.65; Si 2.05 -1.42 -0.77; Ti -0.45 -1.57 -2.05; Ti -2.52 0.77 0.01; N 0.81 -2.65 -0.47; Ti -0.79 -2.78 0.78; N 1.75 -1.16 -2.41; N -0.48 -0.03 -3.29; Ti -1.75 0.18 2.94; Si 2.97 0.32 1.76; N -1.44 -1.98 2.48; Ti 2.81 1.66 -1.38; N 1.35 3.23 -0.68"}, "moving_most_across_the_top": "the guest", "at_the_end": {"neighbours": {"N": {"count": 1, "shortest_Å": 2.06, "mean_Å": 2.06}, "Ti": {"count": 7, "shortest_Å": 2.51, "mean_Å": 2.79}}, "charge_e": -0.35, "volume_Å³": 18.3, "moment_μB": 0.0, "cell's_moment_μB": 0.4}, "jump_Å": 4.15, "neighbours_left_behind": 5, "other_atoms_that_moved_over_1_Å": ["N 1.9"], "band": [[0.0, 0.0], [0.0, -0.02], [0.2, 0.1], [0.7, 0.87], [1.1, 1.01], [1.6, 1.16], [2.0, 1.46], [2.7, 2.1], [3.5, 1.21], [3.8, 0.92], [4.2, 0.8]], "band's_warnings": ["neb_end_point"], "other_bands'_tops_eV": ["2.15", "1.23 (to no well)", "2.49 (unfinished)", "3.40 (unfinished)"], "moved_with_spin": false, "rise_in_the_cell's_pressure_from_start_to_top_GPa": 0.12}}, {"cell": 1, "solution_energy_eV": {"r²SCAN": 1.47, "PBEsol": 1.41, "RPBE": 1.72}, "barrier_eV": {"r²SCAN": 3.48, "PBEsol": 2.95, "RPBE": 3.01}, "top_over_the_element_eV": {"r²SCAN": 4.95, "PBEsol": 4.36, "RPBE": 4.73}, "end_over_start_eV": {"r²SCAN": 3.09, "PBEsol": 2.73, "RPBE": 2.8}, "log10_of_the_hop's_rate_per_s": {"100 °C": {"r²SCAN": -34.1, "PBEsol": -27.0, "RPBE": -27.8, "spread": 7.1}, "400 °C": {"r²SCAN": -12.9, "PBEsol": -8.9, "RPBE": -9.4, "spread": 4.0}}, "host_settled_in_another_run_by_eV": {"r²SCAN": 0.54}, "in_r²SCAN": {"start's_distance_from_the_void_Å": 0.8, "at_the_start": {"neighbours": {"N": {"count": 1, "shortest_Å": 2.08, "mean_Å": 2.08}, "Si": {"count": 1, "shortest_Å": 2.57, "mean_Å": 2.57}, "Ti": {"count": 4, "shortest_Å": 2.58, "mean_Å": 2.72}}, "charge_e": -0.17, "volume_Å³": 19.8, "moment_μB": 0.0, "cell's_moment_μB": 0.5, "atoms_near": "N 0.34 -1.74 1.10; Si 2.19 1.18 0.64; Ti 0.56 -0.14 2.51; Ti -1.81 1.49 1.16; Ti 1.48 -2.20 -0.64; N -1.07 2.64 -0.41; N -0.35 -2.39 -1.71; Ti -1.40 -2.62 -0.02; N 0.73 1.46 -2.53; Si 2.14 0.57 -2.24; N 0.06 1.81 2.62; N 3.09 0.76 -0.75; N -2.36 0.25 -2.29; N 2.04 -1.15 -2.34; Si -2.29 -0.75 2.43; N 2.67 0.55 2.12"}, "host_atoms_displaced_over_1_Å_at_the_start": {"N": 1, "Ti": 2}, "rise_in_the_cell's_pressure_on_insertion_GPa": 0.78, "estimated_change_at_a_relaxed_volume_eV": {"solution_energy": 0.0, "barrier": -0.09}, "at_the_top": {"neighbours": {"N": {"count": 1, "shortest_Å": 1.87, "mean_Å": 1.87}, "Si": {"count": 1, "shortest_Å": 2.55, "mean_Å": 2.55}, "Ti": {"count": 6, "shortest_Å": 2.46, "mean_Å": 2.78}}, "charge_e": -0.04, "volume_Å³": 16.7, "moment_μB": 0.0}, "moving_most_across_the_top": "the guest", "at_the_end": {"neighbours": {"N": {"count": 3, "shortest_Å": 1.92, "mean_Å": 2.03}, "Si": {"count": 1, "shortest_Å": 2.57, "mean_Å": 2.57}, "Ti": {"count": 5, "shortest_Å": 2.41, "mean_Å": 2.64}}, "charge_e": 0.48, "volume_Å³": 13.7, "moment_μB": 0.0, "cell's_moment_μB": 0.3}, "jump_Å": 4.3, "neighbours_left_behind": 5, "other_atoms_that_moved_over_1_Å": [], "band": [[0.0, 0.0], [0.6, 0.19], [1.0, 0.14], [0.8, 1.07], [1.1, 2.02], [1.8, 2.81], [2.7, 3.22], [3.4, 3.38], [4.0, 3.01], [4.2, 3.15], [4.3, 3.07]], "band's_warnings": ["neb_end_point"], "other_bands'_tops_eV": ["4.25", "4.40 (unfinished)"], "proposed_paths_that_gave_no_band": 1, "moved_with_spin": false, "rise_in_the_cell's_pressure_from_start_to_top_GPa": 1.55}}, {"cell": 2, "solution_energy_eV": {"r²SCAN": -0.21, "PBEsol": -0.73, "RPBE": -0.1}, "barrier_eV": {"r²SCAN": 1.38, "PBEsol": 1.31, "RPBE": 1.22}, "top_over_the_element_eV": {"r²SCAN": 1.18, "PBEsol": 0.59, "RPBE": 1.12}, "end_over_start_eV": {"r²SCAN": 1.21, "PBEsol": 1.29, "RPBE": 1.11}, "log10_of_the_hop's_rate_per_s": {"100 °C": {"r²SCAN": -5.8, "PBEsol": -4.8, "RPBE": -3.6, "spread": 2.2}, "400 °C": {"r²SCAN": 2.8, "PBEsol": 3.3, "RPBE": 4.0, "spread": 1.2}}, "host_settled_by_eV": {"r²SCAN": 0.22}, "in_r²SCAN": {"start's_distance_from_the_void_Å": 1.0, "at_the_start": {"neighbours": {"N": {"count": 2, "shortest_Å": 1.98, "mean_Å": 2.01}, "Si": {"count": 2, "shortest_Å": 2.43, "mean_Å": 2.53}, "Ti": {"count": 1, "shortest_Å": 2.57, "mean_Å": 2.57}}, "charge_e": 0.59, "volume_Å³": 16.8, "moment_μB": 0.0}, "host_atoms_displaced_over_1_Å_at_the_start": {"Ti": 1}, "rise_in_the_cell's_pressure_on_insertion_GPa": 0.46, "estimated_change_at_a_relaxed_volume_eV": {"solution_energy": -0.01, "barrier": -0.04}, "at_the_top": {"neighbours": {"N": {"count": 1, "shortest_Å": 2.26, "mean_Å": 2.26}, "Si": {"count": 2, "shortest_Å": 2.35, "mean_Å": 2.44}, "Ti": {"count": 4, "shortest_Å": 2.62, "mean_Å": 2.83}}, "charge_e": -0.45, "volume_Å³": 23.8, "moment_μB": 0.0, "atoms_near": "N 1.10 -0.98 -1.71; Si -0.88 1.96 -0.95; Si -1.02 0.69 2.20; Ti -0.89 -1.60 -1.88; Ti 1.41 -2.26 -0.01; N -0.77 -2.85 -0.27; Ti -2.91 0.38 -0.49; Ti 0.83 0.59 -2.88; N 0.22 3.08 -0.13; Si -1.05 -1.52 2.75; Si 0.82 2.04 2.80; N -1.03 -0.26 -3.40; N -0.42 2.38 -2.66"}, "moving_most_across_the_top": "the guest", "at_the_end": {"neighbours": {"Si": {"count": 2, "shortest_Å": 2.33, "mean_Å": 2.35}, "Ti": {"count": 2, "shortest_Å": 2.5, "mean_Å": 2.55}}, "charge_e": null, "moment_μB": 0.0}, "jump_Å": 3.26, "neighbours_left_behind": 4, "other_atoms_that_moved_over_1_Å": ["Si 1.6", "Si 1.6"], "band": [[0.0, 0.0], [0.5, 0.14], [0.8, 0.32], [0.9, 0.47], [1.0, -0.02], [1.1, 0.59], [1.3, 1.03], [1.9, 1.22], [2.4, 1.32], [3.0, 1.26], [3.3, 1.16]], "band's_warnings": ["neb_end_point"], "other_bands'_tops_eV": ["1.97 (unfinished)"], "moved_with_spin": false, "rise_in_the_cell's_pressure_from_start_to_top_GPa": 0.86}}, {"cell": 2, "doubts": ["Some of these results are doubtful; see the notes after them."], "solution_energy_eV": {"r²SCAN": 1.08, "PBEsol": 0.77, "RPBE": 1.1}, "barrier_eV": {"r²SCAN": 1.14, "PBEsol": 0.98, "RPBE": 1.04}, "top_over_the_element_eV": {"r²SCAN": 2.22, "PBEsol": 1.75, "RPBE": 2.15}, "end_over_start_eV": {"r²SCAN": -0.79, "PBEsol": -1.05, "RPBE": -0.68}, "log10_of_the_hop's_rate_per_s": {"100 °C": {"r²SCAN": -2.5, "PBEsol": -0.4, "RPBE": -1.2, "spread": 2.1}, "400 °C": {"r²SCAN": 4.6, "PBEsol": 5.8, "RPBE": 5.3, "spread": 1.2}}, "host_settled_by_eV": {"r²SCAN": 1.95}, "in_r²SCAN": {"start's_distance_from_the_void_Å": 6.0, "at_the_start": {"neighbours": {"N": {"count": 1, "shortest_Å": 2.0, "mean_Å": 2.0}, "Si": {"count": 2, "shortest_Å": 2.34, "mean_Å": 2.34}, "Ti": {"count": 3, "shortest_Å": 2.68, "mean_Å": 2.74}}, "charge_e": -0.28, "volume_Å³": 21.3, "moment_μB": 0.0, "atoms_near": "N 1.59 -1.13 0.44; Si 0.06 2.33 -0.19; Si -0.88 -1.26 -1.78; Ti 0.11 -2.42 1.16; Ti 1.82 -1.19 -1.58; Ti 1.68 -0.44 2.26; N -1.92 -1.93 1.29; N -1.61 2.60 -0.58; Si -0.15 2.31 2.08; N 0.65 1.14 3.06; Si -2.42 -2.28 -0.38; N 0.38 -1.74 3.06; N 1.96 0.20 -2.97"}, "host_atoms_displaced_over_1_Å_at_the_start": {"N": 5, "Si": 3, "Ti": 4}, "rise_in_the_cell's_pressure_on_insertion_GPa": 1.71, "estimated_change_at_a_relaxed_volume_eV": {"solution_energy": 0.08, "barrier": -0.01}, "at_the_top": {"neighbours": {"Si": {"count": 4, "shortest_Å": 2.36, "mean_Å": 2.45}, "Ti": {"count": 2, "shortest_Å": 2.66, "mean_Å": 2.86}}, "charge_e": -0.29, "volume_Å³": 19.8, "moment_μB": 0.0, "atoms_near": "Si 1.68 -1.17 -1.16; Si 0.09 -2.39 0.14; Si 0.25 0.20 -2.43; N -2.08 0.98 0.99; Si -1.16 2.30 0.28; Ti -1.27 -1.16 2.03; N 0.63 2.67 0.02; N 0.63 -2.08 1.81; Ti -3.02 -0.43 -0.25; Si 2.34 2.12 0.18; N 0.88 1.87 -2.78; N -2.52 -1.91 -1.51; Si 0.33 3.14 -1.67; N -1.39 3.04 -1.27"}, "moving_most_across_the_top": "the guest", "at_the_end": {"neighbours": {"N": {"count": 1, "shortest_Å": 2.18, "mean_Å": 2.18}, "Si": {"count": 3, "shortest_Å": 2.4, "mean_Å": 2.56}, "Ti": {"count": 2, "shortest_Å": 2.77, "mean_Å": 2.94}}, "charge_e": null, "moment_μB": 0.0}, "jump_Å": 2.57, "neighbours_left_behind": 5, "other_atoms_that_moved_over_1_Å": ["N 1.9", "N 1.8"], "band": [[0.0, 0.0], [0.2, 0.11], [0.4, 0.19], [0.6, 0.59], [1.8, 1.02], [2.4, 1.13], [3.0, 0.78], [2.7, 0.55], [2.7, 0.35], [2.7, -0.7], [2.6, -0.8]], "band's_warnings": ["neb_end_point"], "other_bands'_tops_eV": ["1.13", "1.18", "1.28", "1.28 (unfinished)", "1.56 (unfinished)"], "moved_with_spin": false, "rise_in_the_cell's_pressure_from_start_to_top_GPa": -0.6}, "notes_on_the_results": {"doubts": ["The host settled by 1.9 eV around this guest, so its cell is no longer quite the one that other guests met."]}}, {"cell": 3, "solution_energy_eV": {"r²SCAN": -0.13, "PBEsol": -0.31, "RPBE": 0.21}, "barrier_eV": {"PBEsol": 1.42, "RPBE": 1.65}, "top_over_the_element_eV": {"PBEsol": 1.11, "RPBE": 1.86}, "end_over_start_eV": {"PBEsol": 1.14, "RPBE": 1.27}, "log10_of_the_hop's_rate_per_s": {"100 °C": {"r²SCAN": -12.7, "PBEsol": -6.2, "RPBE": -9.4, "spread": 6.5}, "400 °C": {"r²SCAN": -1.1, "PBEsol": 2.5, "RPBE": 0.8, "spread": 3.6}}, "in_r²SCAN": {"start's_distance_from_the_void_Å": 1.6, "at_the_start": {"neighbours": {"Ti": {"count": 7, "shortest_Å": 2.49, "mean_Å": 2.76}}, "charge_e": -1.25, "volume_Å³": 25.4, "moment_μB": 0.0}, "host_atoms_displaced_over_1_Å_at_the_start": {"N": 1}, "rise_in_the_cell's_pressure_on_insertion_GPa": 1.06, "estimated_change_at_a_relaxed_volume_eV": {"solution_energy": -0.03, "barrier": -0.02}, "at_the_top": {"neighbours": {"N": {"count": 1, "shortest_Å": 2.06, "mean_Å": 2.06}, "Ti": {"count": 7, "shortest_Å": 2.51, "mean_Å": 2.78}}, "charge_e": -0.87, "volume_Å³": 24.6, "moment_μB": 0.0, "cell's_moment_μB": 0.5, "atoms_near": "N -1.95 0.30 0.62; Ti 2.01 0.61 -1.37; Ti -1.90 -1.73 0.29; Ti 0.79 2.43 0.78; Ti -1.19 0.82 2.47; Ti -0.87 -0.72 -2.63; Ti -2.04 2.11 -0.16; Ti 1.05 -2.49 -1.39; N -1.12 -2.39 -1.50; N 1.05 0.76 2.80; N 1.28 -0.88 -2.78; N -1.06 2.71 1.57; N 2.69 1.95 0.17; Ti 0.04 2.58 -2.26; Ti 3.00 0.48 1.78"}, "moving_most_across_the_top": "the guest", "at_the_end": {"neighbours": {"N": {"count": 1, "shortest_Å": 1.97, "mean_Å": 1.97}, "Ti": {"count": 7, "shortest_Å": 2.5, "mean_Å": 2.69}}, "charge_e": -0.88, "volume_Å³": 23.3, "moment_μB": 0.0}, "jump_Å": 3.26, "neighbours_left_behind": 6, "other_atoms_that_moved_over_1_Å": ["N 3.3"], "band": [[0.0, 0.0], [0.0, 0.85], [0.0, 1.15], [0.0, 1.1], [0.0, 1.64], [0.0, 1.43], [0.2, 1.25], [1.0, 1.57], [1.7, 1.61], [2.6, 1.89], [3.3, 1.51]], "other_bands'_tops_eV": ["2.12", "7.34 (unfinished)"], "moved_with_spin": false, "rise_in_the_cell's_pressure_from_start_to_top_GPa": 0.35}}, {"cell": 3, "solution_energy_eV": {"r²SCAN": 1.06, "PBEsol": 0.61, "RPBE": 1.13}, "barrier_eV": {"r²SCAN": 0.53, "PBEsol": 0.47, "RPBE": 0.39}, "top_over_the_element_eV": {"r²SCAN": 1.59, "PBEsol": 1.08, "RPBE": 1.53}, "end_over_start_eV": {"r²SCAN": 0.2, "PBEsol": 0.22, "RPBE": 0.11}, "log10_of_the_hop's_rate_per_s": {"100 °C": {"r²SCAN": 5.7, "PBEsol": 6.6, "RPBE": 7.6, "spread": 1.9}, "400 °C": {"r²SCAN": 9.2, "PBEsol": 9.7, "RPBE": 10.2, "spread": 1.0}}, "in_r²SCAN": {"start's_distance_from_the_void_Å": 0.6, "at_the_start": {"neighbours": {"Si": {"count": 1, "shortest_Å": 2.73, "mean_Å": 2.73}, "Ti": {"count": 6, "shortest_Å": 2.5, "mean_Å": 2.72}}, "charge_e": -0.89, "volume_Å³": 21.0, "moment_μB": 0.0, "atoms_near": "Ti -2.38 -0.22 0.74; Ti 1.97 -1.47 -0.73; N 0.27 2.54 0.62; Ti 2.11 1.53 0.33; Ti -0.16 -2.23 1.42; N 2.53 -0.19 0.93; Si 1.39 0.63 -2.27; Ti -0.97 -1.89 -1.73; N 0.70 -1.00 -2.61; N -2.52 -0.89 -1.13; Si -1.38 2.47 1.21; N -2.46 2.04 -0.11; N 0.53 -1.14 2.98; Ti -2.37 0.93 -1.99; N -1.94 1.16 2.34; N 0.61 2.21 -2.47; Ti -0.37 0.53 3.38; N -2.25 -2.03 1.65; N 1.74 -2.87 0.89"}, "host_atoms_displaced_over_1_Å_at_the_start": {}, "rise_in_the_cell's_pressure_on_insertion_GPa": 0.84, "estimated_change_at_a_relaxed_volume_eV": {"solution_energy": -0.02, "barrier": -0.01}, "at_the_top": {"neighbours": {"N": {"count": 1, "shortest_Å": 1.93, "mean_Å": 1.93}, "Si": {"count": 1, "shortest_Å": 2.4, "mean_Å": 2.4}, "Ti": {"count": 5, "shortest_Å": 2.71, "mean_Å": 2.91}}, "charge_e": -0.24, "volume_Å³": 20.4, "moment_μB": 0.0, "cell's_moment_μB": 0.3, "atoms_near": "N 0.36 1.31 1.37; Si 1.37 -0.63 -1.86; N -2.38 0.97 0.65; Ti -2.33 -0.14 -1.36; Si -1.30 1.43 1.99; Ti 2.42 0.62 1.20; Ti -2.25 -1.26 1.35; N 0.27 0.20 -2.91; N 0.83 -2.30 -1.68; Ti 0.78 2.92 0.01; N -2.30 -1.97 -0.45; Ti -0.57 2.06 -2.29; N 2.56 -1.23 1.55; Ti 2.07 -2.60 0.02; Ti -0.88 -3.19 -1.02; N -1.79 0.05 3.01"}, "moving_most_across_the_top": "the guest", "at_the_end": {"neighbours": {"N": {"count": 1, "shortest_Å": 1.98, "mean_Å": 1.98}, "Si": {"count": 1, "shortest_Å": 2.38, "mean_Å": 2.38}, "Ti": {"count": 4, "shortest_Å": 2.57, "mean_Å": 2.63}}, "charge_e": -0.42, "volume_Å³": 19.9, "moment_μB": 0.0}, "jump_Å": 2.07, "neighbours_left_behind": 4, "other_atoms_that_moved_over_1_Å": ["N 1.5"], "band": [[0.0, 0.0], [0.1, 0.13], [0.2, 0.19], [0.6, 0.28], [1.3, 0.48], [2.1, 0.22], [2.1, 0.2]], "other_bands'_tops_eV": ["0.48", "1.50 (unfinished)", "1.72 (unfinished)"], "moved_with_spin": false, "rise_in_the_cell's_pressure_from_start_to_top_GPa": 0.22}}], "run_times": ["a search for paths on the learned potential PET-MAD-S 1.6 (121 atoms): 4,233 s on 16 vCPUs (Intel Xeon).", "r²SCAN relaxations and elastic bands in our DFT code, for a guest in a void, 12 runs (121 atoms): 29 to 90 s each on one H100.", "searches for saddles and their ends with a learned potential, and not DFT, 6 runs (121 atoms): 10 to 112 s each on one shared H100.", "searches for lower electronic states, and single points in r²SCAN, PBEsol and RPBE, in our DFT code, 9 runs (120 to 121 atoms): 33 to 132 s each on one H100.", "r²SCAN relaxation of an element's crystal in our DFT code (2 atoms): 7 s on 8 vCPUs (AMD EPYC).", "PBEsol relaxation of an element's crystal in our DFT code (2 atoms): 6 s on 8 vCPUs (AMD EPYC).", "RPBE relaxation of an element's crystal in our DFT code (2 atoms): 7 s on 8 vCPUs (AMD EPYC).", "searches for lower electronic states, and single points in r²SCAN, PBEsol and RPBE, in our DFT code, 2 runs (120 atoms): 40 to 43 s each on one H200."]}